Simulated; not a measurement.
{"formula": "Lu6Ge4O17", "space_group": "P2/c", "property": "doping limits", "method": {"name": "r²SCAN supercells of the charged native defects, at one k-point, corrected for their size, and set against HSE06's band edges", "program": "VASP 6.6.1, with our DFT code for the band edges and the permittivity, and pydefect 0.10.1 for the correction", "known_error": "Where two crystals' limits differed by 0.75 eV or more, the one with the lower value had reached the higher measured carrier density in 26 of 26 p-type pairs, mostly against three oxides, and 36 of 47 n-type ones, and in wide gaps the limits can be too hopeful by 0.7 eV or more."}, "notes": ["A limit is the Fermi level at which the first of these native defects costs nothing, and says nothing of whether a dopant dissolves or is shallow.", "The remaining notes are on the crystal's structure and ground state.", "The gap in r²SCAN is typically 20 to 30% too narrow, by our tests."], "caution": "Some of these results are doubtful; see the notes after them.", "structure": {"cell": {"a": 10.89, "b": 6.868, "c": 10.528, "beta": 111.58}, "sites": [["Lu", "4g", 0.073, 0.1617, 0.4266], ["Lu", "4g", 0.3304, 0.4053, 0.6946], ["Lu", "4g", 0.4515, 0.2533, 0.0256], ["Ge", "4g", 0.117, 0.3613, 0.8967], ["Ge", "4g", 0.2764, 0.0761, 0.229], ["O", "2e", 0, 0.5296, 0.25], ["O", "4g", 0.0549, 0.1558, 0.9488], ["O", "4g", 0.1286, 0.1426, 0.2482], ["O", "4g", 0.1461, 0.4477, 0.5128], ["O", "4g", 0.2573, 0.1122, 0.6119], ["O", "4g", 0.2597, 0.3239, 0.8623], ["O", "4g", 0.344, 0.2764, 0.1722], ["O", "4g", 0.4005, 0.0222, 0.3872], ["O", "4g", 0.4855, 0.4229, 0.6126]], "relaxed_in": "r²SCAN", "starting_structure": "a measured one from the Crystallography Open Database"}, "values": {"host_band_gap_eV": 5.38, "p_type_limit_above_valence_band_eV": 0.92, "n_type_limit_below_conduction_band_eV": 1.13, "growth_for_these_limits": "the best for each doping"}, "ground_state": {"method": "r²SCAN", "program": "our DFT code", "energy_above_hull_meV_per_atom": 14, "magnetic_order": "none"}, "notes_on_the_results": {"notes": ["The limits are from vacancies of Lu, Ge and O; the vacancies of whole Ge₂O₇ and GeO₄ ions; interstitial Lu, Ge and O; the antisites O on Lu, O on Ge, Lu on O, Ge on O, Ge on Lu and Lu on Ge. Of the sites of O, only three were calculated. Net charges are in brackets, with any spin. With its electrons paired, each is taken at its usual charges, or, if it has none, at growing charges of both signs, up to one that is too great for it, and beyond 4 only as far as its ions' full charges lead. Unpaired electrons are tried where one of those states has a level for them. A listed state needn't be the defect's stable one anywhere in the gap, and at a high charge may include carriers that the host traps beside it. No molecular ion was calculated as an interstitial. The supercell has 108 atoms, and its images lie 12.0 Å apart. There, at one mean-value k-point, away from Γ, VASP relaxed 157 defect structures with PBEsol, and then, with r²SCAN, each defect's best at each charge that it held. A relaxation stops, often at its first step in the second functional, once it is predicted to gain under 4 meV more in the first or 8 meV in the second, and that gain is counted. One that runs out of steps may have up to 50 meV left. The size correction (after Kumagai and Oba) uses a static permittivity of 9.1 to 12.0 by axis.", "Aligned by the mean electrostatic potential, HSE06's valence-band top lies 0.88 eV below r²SCAN's, and its conduction-band bottom 0.36 eV above r²SCAN's, whose gap is 4.14 eV with the supercell's settings. The chemical potentials are bounded by the crystal's competing phases, calculated in our DFT code with r²SCAN at 0 K, and by O₂ at 1000 K and 1 bar, with free energies from CODATA and the NIST-JANAF tables. Any lower form of its own formula is ignored. These energies put the crystal 14 meV per atom above its competing phases of other formulas, which is within the functional's error, so it is taken as level with them, which narrows the chemical potentials' range or fixes them.", "p-type limit: 0.92 eV, counted from the valence-band top into the gap. With the Fermi level there, the O vacancy (2+) costs nothing. This is with chemical potentials, counted from the elements at 0 K, of −8.00 eV for Lu, −3.75 eV for Ge and −1.10 eV for O, in equilibrium with O₂ gas at 1000 K and 1 bar, solid Lu₂O₃ from the Materials Project and solid Lu₂Ge₂O₇ (structure by analogy).", "In that growth, with the Fermi level at the valence-band top, the formation energies, in the order in which the donors would pin it, are −1.85 eV for the O vacancy (2+), −2.44 eV for interstitial Lu (3+), −2.35 eV for interstitial Ge (4+), −1.95 eV for the GeO₄ vacancy (4+), −2.33 eV for Lu on O (5+), −2.48 eV for Ge on O (6+), −0.39 eV for Ge on Lu (+), −0.76 eV for interstitial Ge (3+, spin 1/2), −1.50 eV for the Ge₂O₇ vacancy (6+), −0.76 eV for Ge on O (5+, spin 1/2), −0.35 eV for Ge on O (4+), 0.45 eV for Lu on O (4+, spin 1/2), 1.33 eV for the Ge₂O₇ vacancy (5+, spin 1/2), 0.85 eV for the GeO₄ vacancy (3+, spin 1/2), 1.04 eV for Lu on O (3+), 0.82 eV for interstitial Ge (2+), 2.68 eV for Ge on O (3+, spin 1/2), 1.36 eV for the O vacancy (+, spin 1/2), 3.92 eV for Ge on O (2+), 5.94 eV for O on Lu (3+, spin 1), 4.41 eV for Lu on O (2+, spin 1/2), 5.27 eV for O on Ge (2+), 6.23 eV for O on Lu (2+, spin 1/2), 5.65 eV for O on Ge (+, spin 1/2), 6.15 eV for O on Lu (+, spin 1), 7.19 eV for Ge on O (+, spin 1/2) and 7.61 eV for Lu on O (+). Where a defect costs more at a greater charge, by these energies it never takes that charge with the Fermi level in the gap. Around the O vacancy (2+), its 2 nearest Ge (at first 1.77 Å away) move about 0.7 Å outwards.", "n-type limit: 1.13 eV, counted from the conduction-band bottom into the gap. With the Fermi level there, interstitial O (2−) costs nothing. This is with chemical potentials, counted from the elements at 0 K, of −5.19 eV for Lu, 0.00 eV for Ge and −2.97 eV for O, in equilibrium with elemental Ge, solid Lu₂O₃ from the Materials Project and solid Lu₂Ge₂O₇ (structure by analogy). The limit depends on how stable solid Lu₂Ge₂O₇ really is, for which only a predicted structure was used.", "In that growth, with the Fermi level at the conduction-band bottom, the formation energies, in the order in which the acceptors would pin it, are −2.27 eV for interstitial O (2−), −1.63 eV for the Lu vacancy (3−), −1.81 eV for O on Lu (5−), −1.05 eV for O on Ge (6−), −0.15 eV for Ge on Lu (−), −0.59 eV for the Ge vacancy (4−), 0.00 eV for Lu on Ge (−), 0.29 eV for Ge on O (4−), 0.44 eV for O on Lu (4−, spin 1/2), 0.66 eV for O on Ge (5−, spin 1/2), 1.27 eV for Ge on O (3−, spin 1/2), 1.54 eV for the Ge vacancy (3−, spin 1/2), 2.12 eV for O on Ge (4−), 1.87 eV for O on Lu (3−), 1.29 eV for Ge on O (2−), 1.45 eV for the Lu vacancy (2−, spin 1/2), 0.97 eV for interstitial O (−, spin 1/2), 4.14 eV for O on Ge (3−, spin 1/2), 5.95 eV for Lu on O (3−), 4.54 eV for O on Lu (2−, spin 1/2), 2.61 eV for Ge on O (−, spin 1/2), 5.51 eV for Lu on O (2−, spin 1/2), 7.10 eV for O on Ge (2−), 6.25 eV for Lu on O (−), 8.11 eV for O on Lu (−) and 9.43 eV for O on Ge (−, spin 1/2). Where a defect costs more at a greater charge, by these energies it never takes that charge with the Fermi level in the gap. For a lower form of Lu on O (3−) there is only a rough estimate from PBEsol, by which it would pin the Fermi level later. Interstitial O (2−) has 1 Ge at 1.88 Å and 2 Lu at 2.17 to 2.21 Å, and one O atom has moved 0.8 Å away from it.", "HSE06 often falls short in a gap this wide. DD-RSH-CAM, a hybrid whose exact exchange follows the crystal's screening in r²SCAN, puts the band edges 7.2 eV apart, by our DFT code and without spin–orbit coupling. In oxides that is often 0.5 eV or more too wide. With its edges in place of HSE06's, the same defects would give a p-type limit of 2.20 eV and an n-type limit of 1.65 eV. In our tests on four oxides and nitrides, published n-type limits lay within about 0.2 eV of DD-RSH-CAM's, and three p-type ones between the two hybrids'.", "O on Ge (4+) and O on Ge (3+) are left out, since each doesn't hold that charge here, and takes electrons from the valence band or from distant atoms. Whether a defect holds a charge was tested only in PBEsol or r²SCAN, so a state that is left out might be held with the Fermi level between r²SCAN's band edge and HSE06's. One of the runs for O on Lu (5−) gave no usable energy, so a cheaper form may have been missed."]}, "run_times": {"this_property": ["Our DFT code, r²SCAN single point (54 atoms, 18 k-points): 12 s on 16 vCPUs (AMD EPYC).", "Our DFT code, HSE06 single point with band energies (54 atoms, 12 k-points, bands at 2 k-points): 5.2 min on 32 vCPUs (AMD EPYC).", "Our DFT code, r²SCAN single point with band energies (54 atoms, 45 k-points, bands at 4 k-points): 24 s on 16 vCPUs (AMD EPYC).", "Our DFT code, r²SCAN DFPT Γ-point phonons, permittivity and Born charges with their ground state (54 atoms, 18 k-points, further k-points of its own for the field's response): 8.8 min on 16 vCPUs (AMD EPYC).", "pydefect, finite-size charge corrections, 211 runs: 2 to 5 s each on 4 vCPUs, summing to 9.7 min.", "Our DFT code, r²SCAN DFPT permittivity and Born charges with their ground state (54 atoms, 18 k-points, further k-points of its own for the field's response): 2.7 min on 16 vCPUs (AMD EPYC).", "Our DFT code, RPA@r²SCAN dielectric matrix at one q-point with its ground state (54 atoms, 2 k-points, 3,054 empty bands, 100 eV screening cutoff): 4.3 min on 16 vCPUs (AMD EPYC).", "Our DFT code, DD-RSH-CAM single point (54 atoms, 12 k-points): 9.2 min on 32 vCPUs (AMD EPYC).", "Our DFT code, DD-RSH-CAM's screened stand-in single point with band energies (54 atoms, 12 k-points, bands at 2 k-points): 8.8 min on 32 vCPUs (AMD EPYC).", "Its runs, timed or not, include those on the perfect crystal, and any on an element, but not those behind its hull of competing phases."]}}